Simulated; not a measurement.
{"material": "amorphous SiO₂/largely crystalline HfO₂ with an oxide layer of 75% La and 25% Rb", "family": "dipole layers between amorphous silica and largely crystalline hafnia", "design": {"dopant": "Rb", "codopant": "La", "share": 75}, "added_cations_1e14_per_cm2": {"La": 5.44, "Rb": 1.81}, "method": "Learned potentials made this structure. NEP89 quenched the two films, and PET-MAD relaxed them, and then, with every mass set to 25 u, melted the middle of the stack at 5000 K, held it at 3200 K for 4.5 ps, cooled it to 1400 K in 9 ps and then to 100 K, and relaxed it. r²SCAN at 500 eV (PAW, Γ point, dipole correction) then relaxed it for up to 12 steps, towards 0.12 eV/Å. Atoms tagged 0 stayed where the potentials put them, and those tagged 2 moved as one body. The undoped stacks' and crystalline oxides' values were calculated beforehand in the DFT code, with the same PAW files. A threshold shift is the vacuum step of a blank, which is the same stack with a layer of HfO₂, less this stack's.", "check_against_measurements": "This method missed its check: for six elements, differences between mean shifts were 0.32 V off, where 0.25 was allowed and predicting no change gives 0.44. That supports a large change's direction, and not its size. The other quantities are unchecked. No measured shift was compared for Rb.", "limits": "There is no silicon channel, gate metal or fixed charge, and the layer was put at the interface by hand. The potentials have no explicit long-range electrostatics. PET-MAD's energies favour large dipoles more than r²SCAN's do, so it probably exaggerates differences between layers. The slab's free faces can set its gap. The melt's height is fixed by an assumed volume for each oxide, which the added thickness mostly repeats.", "note": "This is one small glass. Its step scatters from glass to glass by 0.6 to 1.2 V, depending on the layer, so only the mean of many is a prediction. A state's shares are as the DFT code divides it among the atoms, and another division would give other shares.", "zero_of_the_shifts": "The blank only adds HfO₂ to HfO₂, which should shift nothing, yet its vacuum step lies 0.26 ± 0.05 V from that of the stack with no layer, for an unknown cause. So the zero of these shifts is unsure by about that much, and those from the blank were mostly more negative than the measured ones.", "threshold_shift_of_all_cells_V": {"mean": -1.153, "standard_error": 0.085, "cells": 126, "mean_from_the_stack_with_no_layer": -0.885}, "r2SCAN": {"vacuum_step_hafnia_less_silica_eV": -1.483, "slab_gap_eV": 3.823, "highest_filled_state_shares": {"O": 0.95, "Si": 0.03, "Hf": 0.0, "La": 0.01, "Rb": 0.01}, "lowest_empty_state_shares": {"O": 0.41, "Si": 0.0, "Hf": 0.56, "La": 0.03, "Rb": 0.0}, "threshold_shift_V": 0.187, "largest_force_left_eV_per_angstrom": 0.057, "dopants": {"La": {"effective_coordination_number": 5.12, "oxygen_bond_angstrom": 2.41, "share_of_its_oxygens_on_Si": 0.54, "share_of_its_oxygens_on_Hf": 0.5}, "Rb": {"effective_coordination_number": 5.57, "oxygen_bond_angstrom": 2.995, "share_of_its_oxygens_on_Si": 1.0, "share_of_its_oxygens_on_Hf": 0.09}}, "Si_O_Si_bridges": 40, "oxygens_on_one_Si": 16, "O_O_bonds": 0}, "structure_from_the_learned_potentials": {"cell_angstrom": [10.5, 10.5, 30.0], "elements": "O O Si O O O O Si O O O Si O O O Si O Si Si O O O O O O O Si O Si Si O O O Si O O Si O Si O Si O O O O Si O O Si O Si O O O O Si O O Si O O Si Si O O Si Si O Si Si O O O O Hf O O O O O O O O O Hf Hf O Hf Hf O O Hf O Hf O O O Hf O Hf Hf O O O O O O Hf Hf O O O Hf Hf O O Hf O Hf O O Hf O O O Hf O O O O Hf Hf O Hf O O O Hf O O O O Hf Hf O O La O Rb O La O O La O La O O O Rb La La", "tags": "100010011000011001001011001001101010111110011001111100111000010011110011221211122212221211122112112121212221221112121211222212211112221121112121111111111111111111", "positions_angstrom": [[6.445, 9.196, 10.102], [10.329, 9.98, 5.71], [3.38, 1.358, 6.413], [6.757, 5.049, 8.607], [0.72, 9.306, 10.217], [6.169, 8.656, 5.909], [4.841, 9.188, 8.092], [1.395, 0.254, 13.415], [8.32, 6.188, 12.888], [3.032, 5.545, 5.484], [8.821, 7.913, 5.786], [7.364, 7.682, 6.453], [7.902, 3.769, 6.638], [8.307, 7.418, 10.482], [3.062, 2.165, 10.638], [0.332, 0.782, 6.528], [10.494, 8.426, 7.818], [4.134, 2.1, 9.428], [10.331, 9.633, 8.907], [9.469, 2.91, 8.634], [9.648, 4.841, 11.114], [4.723, 3.605, 9.234], [7.706, 8.684, 12.799], [5.232, 0.907, 9.711], [10.488, 4.592, 6.93], [1.016, 7.548, 5.519], [10.04, 3.648, 10.019], [3.54, 8.05, 6.147], [9.413, 3.357, 7.073], [4.774, 7.728, 15.148], [5.765, 5.125, 11.165], [0.295, 0.471, 8.132], [9.655, 2.388, 11.005], [10.304, 8.426, 6.188], [5.562, 9.051, 14.573], [1.853, 0.997, 6.092], [0.532, 9.254, 11.822], [4.59, 6.575, 14.041], [3.328, 2.492, 12.246], [4.109, 2.366, 17.951], [8.066, 2.375, 11.521], [9.912, 2.078, 6.206], [6.963, 6.157, 6.149], [5.047, 3.33, 15.546], [0.875, 4.465, 9.402], [3.625, 4.202, 6.251], [1.872, 6.428, 7.65], [1.935, 9.3, 12.699], [7.744, 8.525, 9.462], [4.057, 9.324, 10.773], [6.124, 4.238, 9.901], [7.173, 3.048, 10.311], [3.558, 1.579, 8.02], [3.666, 2.724, 5.561], [4.826, 1.999, 12.651], [4.992, 9.78, 9.591], [2.24, 1.562, 13.039], [4.324, 0.111, 5.946], [2.386, 6.914, 6.166], [5.187, 4.408, 6.618], [7.48, 7.823, 8.052], [8.579, 7.575, 12.067], [4.714, 9.126, 6.49], [2.556, 3.998, 7.474], [10.195, 7.917, 12.228], [9.13, 4.76, 12.689], [5.416, 2.812, 16.976], [3.26, 4.051, 12.628], [6.7, 4.818, 6.995], [1.29, 4.928, 7.886], [8.018, 3.544, 12.743], [8.789, 9.751, 9.318], [6.344, 5.632, 24.451], [1.094, 8.386, 22.69], [8.146, 5.636, 20.351], [1.086, 5.658, 22.499], [8.564, 4.752, 18.588], [10.486, 0.12, 12.531], [8.574, 10.376, 15.826], [4.598, 8.388, 22.679], [4.596, 0.413, 22.494], [6.344, 0.382, 24.446], [10.177, 4.689, 13.9], [2.841, 5.633, 24.445], [9.846, 9.506, 22.988], [8.092, 1.669, 24.083], [9.746, 9.827, 20.798], [8.093, 6.918, 24.081], [2.754, 4.303, 18.307], [9.726, 2.538, 17.256], [3.017, 6.724, 20.691], [4.594, 1.67, 24.077], [4.592, 3.136, 22.688], [1.071, 10.384, 20.008], [6.567, 4.329, 20.916], [9.844, 8.07, 24.515], [6.195, 9.245, 20.848], [10.05, 3.177, 19.264], [6.342, 8.073, 24.503], [6.939, 5.863, 17.359], [4.594, 6.923, 24.072], [9.541, 7.06, 20.065], [6.342, 2.823, 24.512], [7.741, 4.959, 15.863], [1.09, 3.134, 22.688], [9.841, 5.629, 24.451], [8.1, 8.383, 22.69], [7.816, 0.157, 20.409], [9.839, 4.252, 22.981], [9.84, 2.821, 24.508], [4.314, 8.302, 18.903], [9.687, 4.329, 20.915], [4.901, 7.436, 20.518], [2.84, 4.254, 22.981], [10.345, 10.3, 18.125], [2.847, 8.072, 24.502], [2.528, 8.012, 17.646], [9.847, 0.38, 24.46], [8.44, 0.912, 17.429], [2.472, 10.128, 18.189], [2.841, 2.822, 24.508], [2.847, 9.505, 22.977], [8.099, 0.407, 22.503], [4.595, 5.658, 22.495], [3.561, 3.83, 20.186], [1.092, 1.669, 24.08], [2.848, 0.381, 24.445], [2.805, 9.844, 20.877], [1.044, 4.908, 19.232], [6.123, 1.451, 20.225], [5.382, 3.248, 19.856], [6.344, 4.254, 22.982], [8.09, 3.129, 22.688], [1.091, 6.92, 24.079], [8.688, 1.758, 19.565], [1.08, 1.871, 19.475], [8.091, 5.657, 22.499], [1.098, 6.473, 20.504], [1.138, 8.238, 19.446], [6.451, 6.537, 19.557], [1.089, 0.411, 22.499], [3.393, 8.194, 15.875], [6.35, 9.505, 22.977], [9.75, 8.346, 18.371], [1.235, 0.141, 14.979], [5.799, 4.129, 18.018], [5.698, 10.288, 12.453], [3.152, 6.095, 17.781], [1.861, 6.537, 13.897], [0.606, 7.571, 17.045], [5.46, 4.418, 13.459], [7.519, 1.005, 12.049], [8.442, 7.251, 17.266], [1.473, 1.274, 16.847], [1.615, 3.654, 16.843], [4.439, 0.045, 19.397], [6.576, 1.704, 17.209], [7.88, 9.776, 18.616], [5.86, 7.152, 16.277], [3.387, 6.496, 10.605], [9.967, 4.811, 16.206], [7.782, 8.486, 15.143]]}, "structure_after_r2SCAN": {"cell_angstrom": [10.5, 10.5, 30.0], "elements": "O O Si O O O O Si O O O Si O O O Si O Si Si O O O O O O O Si O Si Si O O O Si O O Si O Si O Si O O O O Si O O Si O Si O O O O Si O O Si O O Si Si O O Si Si O Si Si O O O O Hf O O O O O O O O O Hf Hf O Hf Hf O O Hf O Hf O O O Hf O Hf Hf O O O O O O Hf Hf O O O Hf Hf O O Hf O Hf O O Hf O O O Hf O O O O Hf Hf O Hf O O O Hf O O O O Hf Hf O O La O Rb O La O O La O La O O O Rb La La", "tags": "100010011000011001001011001001101010111110011001111100111000010011110011221211122212221211122112112121212221221112121211222212211112221121112121111111111111111111", "positions_angstrom": [[6.436, 9.203, 10.09], [10.329, 9.98, 5.71], [3.38, 1.358, 6.413], [6.757, 5.049, 8.607], [0.722, 9.257, 10.197], [6.169, 8.656, 5.909], [4.841, 9.188, 8.092], [1.35, 0.225, 13.352], [8.267, 6.17, 12.867], [3.032, 5.545, 5.484], [8.821, 7.913, 5.786], [7.364, 7.682, 6.453], [7.902, 3.769, 6.638], [8.273, 7.397, 10.46], [3.02, 2.156, 10.599], [0.332, 0.782, 6.528], [10.494, 8.426, 7.818], [4.125, 2.103, 9.423], [10.331, 9.633, 8.907], [9.469, 2.91, 8.634], [9.62, 4.836, 11.101], [4.723, 3.605, 9.234], [7.619, 8.641, 12.765], [5.226, 0.915, 9.71], [10.488, 4.592, 6.93], [1.016, 7.548, 5.519], [10.038, 3.644, 10.012], [3.54, 8.05, 6.147], [9.413, 3.357, 7.073], [4.607, 7.662, 15.08], [5.792, 5.096, 11.162], [0.295, 0.471, 8.132], [9.652, 2.386, 10.998], [10.304, 8.426, 6.188], [5.402, 8.994, 14.543], [1.853, 0.997, 6.092], [0.499, 9.216, 11.795], [4.519, 6.514, 13.962], [3.276, 2.478, 12.205], [3.917, 2.271, 17.903], [8.055, 2.349, 11.477], [9.912, 2.078, 6.206], [6.963, 6.157, 6.149], [4.829, 3.227, 15.483], [0.87, 4.462, 9.399], [3.625, 4.202, 6.251], [1.872, 6.428, 7.65], [1.897, 9.266, 12.668], [7.736, 8.532, 9.456], [4.051, 9.34, 10.765], [6.134, 4.221, 9.888], [7.176, 3.017, 10.259], [3.558, 1.579, 8.02], [3.666, 2.724, 5.561], [4.778, 1.992, 12.602], [4.989, 9.791, 9.584], [2.196, 1.538, 12.998], [4.324, 0.111, 5.946], [2.386, 6.914, 6.166], [5.187, 4.408, 6.618], [7.48, 7.823, 8.052], [8.527, 7.554, 12.041], [4.714, 9.126, 6.49], [2.556, 3.998, 7.474], [10.135, 7.901, 12.215], [9.065, 4.739, 12.657], [5.216, 2.713, 16.906], [3.201, 4.033, 12.585], [6.7, 4.818, 6.995], [1.29, 4.928, 7.886], [7.968, 3.518, 12.695], [8.789, 9.752, 9.328], [6.134, 5.455, 24.332], [0.883, 8.209, 22.571], [7.952, 5.477, 20.239], [0.875, 5.481, 22.38], [8.384, 4.636, 18.458], [10.454, 0.103, 12.456], [8.378, 10.254, 15.726], [4.387, 8.21, 22.559], [4.386, 0.235, 22.374], [6.134, 0.204, 24.327], [10.091, 4.654, 13.883], [2.631, 5.456, 24.326], [9.636, 9.328, 22.869], [7.882, 1.492, 23.964], [9.542, 9.676, 20.678], [7.882, 6.74, 23.961], [2.523, 4.231, 18.291], [9.515, 2.419, 17.144], [2.816, 6.655, 20.626], [4.383, 1.493, 23.958], [4.382, 2.959, 22.569], [0.861, 10.282, 19.892], [6.37, 4.175, 20.794], [9.633, 7.893, 24.396], [5.985, 9.084, 20.731], [9.84, 3.055, 19.133], [6.131, 7.896, 24.383], [6.71, 5.766, 17.282], [4.383, 6.745, 23.953], [9.337, 6.923, 19.994], [6.131, 2.646, 24.393], [7.499, 4.931, 15.73], [0.879, 2.956, 22.568], [9.63, 5.451, 24.332], [7.889, 8.205, 22.571], [7.614, 0.039, 20.294], [9.628, 4.075, 22.861], [9.63, 2.644, 24.389], [4.109, 8.176, 18.782], [9.427, 4.128, 20.809], [4.717, 7.323, 20.39], [2.63, 4.077, 22.861], [10.14, 10.193, 18.024], [2.637, 7.895, 24.382], [2.315, 7.918, 17.534], [9.637, 0.203, 24.34], [8.248, 0.794, 17.318], [2.267, 10.019, 18.065], [2.631, 2.645, 24.388], [2.636, 9.328, 22.857], [7.889, 0.23, 22.383], [4.384, 5.48, 22.376], [3.351, 3.721, 20.154], [0.882, 1.492, 23.96], [2.638, 0.204, 24.325], [2.591, 9.724, 20.762], [0.843, 4.816, 19.245], [5.926, 1.317, 20.133], [5.157, 3.11, 19.765], [6.133, 4.077, 22.863], [7.88, 2.952, 22.569], [0.88, 6.742, 23.96], [8.508, 1.623, 19.466], [0.893, 1.772, 19.367], [7.881, 5.48, 22.379], [0.905, 6.416, 20.45], [0.931, 8.149, 19.338], [6.256, 6.395, 19.451], [0.879, 0.234, 22.379], [3.186, 8.062, 15.764], [6.14, 9.328, 22.858], [9.539, 8.235, 18.311], [1.154, 0.089, 14.909], [5.617, 4.022, 17.944], [5.666, 10.291, 12.444], [2.936, 6.003, 17.743], [1.817, 6.316, 13.72], [0.387, 7.421, 16.971], [5.426, 4.364, 13.442], [7.512, 0.982, 12.008], [8.248, 7.116, 17.208], [1.283, 1.228, 16.767], [1.364, 3.619, 16.838], [4.234, -0.084, 19.284], [6.378, 1.6, 17.12], [7.678, 9.653, 18.51], [5.647, 7.099, 16.257], [3.488, 6.523, 10.567], [9.762, 4.817, 16.167], [7.61, 8.329, 15.088]]}, "run_times": ["melt and quench of 2 cells with the learned potential PET-MAD, 64 runs (162 atoms): 1,971 to 5,144 s each on 4 vCPUs (AMD EPYC, Intel Xeon).", "r²SCAN relaxation, 126 runs (162 atoms): 99 to 1,410 s each on 16 vCPUs (AMD EPYC, Intel Xeon).", "HSE06 single point, 4 runs (162 atoms): 381 to 1,614 s each on 16 vCPUs (AMD EPYC, Intel Xeon)."]}